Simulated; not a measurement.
{"title": "Electromigration: the electrons' wind on dissolved Mg as it jumps into a vacancy of Ag", "method": "Plane-wave PAW DFT, at 570 eV with a Fermi–Dirac smearing of 0.1 eV and no spin–orbit coupling, in a cell of 64 sites at the cold lattice. r²SCAN relaxed this named jump's ends, from shaken starts, and its path, by a nudged elastic band of five images, and searched its start and top for lower electronic states. Other routes through the crystal weren't searched here. On a spline through that band, and with no further relaxation, 9 images (half of them by symmetry) gave self-consistent Hamiltonians on 5×5×5 k-points, which the program projected on s, p and d orbitals on 2×2×2. The highest energy is that of a parabola through the top three. The wind is from our own script, and not from that program. It sets each Hamiltonian into the infinite crystal, solves for the scattered waves at the Fermi level (broadened by 0.06 eV) to all orders, fills them as a current would with one relaxation time for all, and sums their work on the atom and its yielding neighbours. Between images it interpolates the Hamiltonians by a cubic, and takes more points of that wherever the force peaks. PBEsol, RPBE and LAK take the same path, scaled to each one's own volume of the crystal, and start from the same spin state. This is a jump in the bulk, whereas atoms in a thin line mostly move along its boundaries and faces. LAK's energies aren't given.", "our tests": "From cells of 64 sites to ones of 108 or 125, r²SCAN's K changed by 1 to 11% for the own atoms of Al, Cu and Mo, by 9 µΩ·cm (over half of a value near zero) for Rh's, and by 40% for Ni in NiAl. From about 100 sites to twice as many, it changed by 7% for that jump and by 4% for one of Al in CuAl2. Twice as many images changed it by 2% or less for Mn in Cu and Nb in Al3Nb, by 3 and 12 µΩ·cm (17% and nearly all, of values near zero) for Ir in IrAl and Rh in RhSi, and by 6 to 48% for Co in Cu, Rh, Ir, W and Co2Si, whose electronic state seems to switch on the way. A band of 11 images changed it by at most 5% in five crooked jumps, and twice the broadening raised Mo's by 11%. On unrelaxed jumps in PBEsol, a rough second route through the program's own linear response gave the force at the top within about 15% in Cu and Al and 35% in Mo. The single relaxation time is untested, and matters most where electrons and holes nearly cancel.", "lab check": "This method missed its lab check. Against 14 firmly measured effective charges times resistivities, nearly all in noble or simple metals, the main method had the wrong sign in 1 (sodium, whose cold cell distorted), and erred by a factor of 1.7 on average, with a wrong sign counted as tenfold. Against 14 less certain ones it had the wrong sign in 4, and the factor was 3.3. In transition metals its sign was wrong in 3 of 4. Most measurements include the direct force, and laboratories differ severalfold. We found none for Ru, Mo, Rh, Ir, W or a compound.", "host": {"formula": "Ag", "structure": "fcc", "space group": "Fm-3m (225)", "a, b and c in r²SCAN, Å": [4.105, 4.105, 4.105]}, "jump": {"sites": "from the Ag site to another", "length, Å": 2.9, "in units of a, b and c": [0.0, 0.5, 0.5]}, "result": {"about": "K is the current's work over the whole jump, divided by the jump's length, the charge e and the current density. It's negative where the atom is pushed along the electrons' flow, towards the anode, and K over the metal's resistivity is the wind's part of this jump's effective charge Z*. The field's direct force isn't in it. An element's measured Z* combines all the jumps that carry it through the crystal, and a solute's also has the flow of vacancies around it.", "the wind's coefficient K, in µΩ·cm, for a current along the jump": {"r²SCAN": -56, "PBEsol": -36, "RPBE": -60, "LAK": -104}, "K with the Fermi level 0.05 eV lower and higher, in r²SCAN": [-55, -56], "direction": "As calculated, with the current along the jump, the wind pushes it along the electrons' flow in each method, and their range is 106% of their mean.", "the size of its mean force at 10 MA/cm², in r²SCAN, eV/µm": 0.056, "the highest energy over the start, with no current, eV": {"r²SCAN": 0.39, "PBEsol": 0.44, "RPBE": 0.39}, "rates": {"about": "The common logarithm of (kT/h) exp(−E/kT), per second, for this jump once the vacancy is there, with the highest energy as E. The prefactor is assumed, so it may be a power of ten or two off. In our tests, larger cells changed such barriers by up to 7%, or by up to about 2.5 powers of ten at 105 °C.", "105 °C": {"r²SCAN": 7.7, "PBEsol": 7.0, "RPBE": 7.7}, "400 °C": {"r²SCAN": 10.2, "PBEsol": 9.9, "RPBE": 10.2}}}, "along the path, in r²SCAN": {"the atom's progress along the jump at each image, Å": [0.09, 0.39, 0.72, 1.09, 1.45, 1.81, 2.18, 2.52, 2.81], "energy at each image, eV": [0.0, 0.06, 0.2, 0.34, 0.39, 0.34, 0.2, 0.06, 0.0], "K in each stretch between images, µΩ·cm": [-44, -53, -65, -72, -72, -65, -53, -44], "its nearest atoms in r²SCAN, Å": {"at the start": ["4 Ag at 2.86", "2 Ag at 2.88", "2 Ag at 2.93", "2 Ag at 2.94", "1 Ag at 2.97"], "at the top": ["4 Ag at 2.66", "4 Ag at 3.13"]}, "the whole defect's resistivity, µΩ·cm per at.%": {"by our script, with Ziman's formula, along the jump": {"at the start": 1.98, "at the middle image": 2.31}, "at the start, as a mean over directions": {"by that formula": 2.03, "by the program's own solver, in r²SCAN": 1.91}}}, "series": ["The electrons' wind on dissolved Mg in conductors for wiring", "The electrons' wind on atoms that jump 2.90 Å into a vacancy of Ag"], "structures, in r²SCAN": {"crystal": {"primitive vectors, Å": [[0.0, 2.0523, 2.0523], [2.0523, 0.0, 2.0523], [2.0523, 2.0523, 0.0]], "atoms, Å": ["Ag 0 0 0"], "supercell, in primitive vectors": [[4, 0, 0], [0, 4, 0], [0, 0, 4]]}, "the jump's two sites, Å": [[0.0, 0.0, 0.0], [0.0, 2.0523, 2.0523]], "the atom and its nearest at the start, from its first site": ["Mg 0.002 0.061 0.062", "Ag 2.051 2.052 0.022", "Ag 2.05 0.018 2.054", "Ag -2.049 0.022 2.053", "Ag -2.047 2.056 0.02", "Ag 0 -2.029 2.051", "Ag 0.003 2.05 -2.027", "Ag 2.047 0.005 -2.04", "Ag 2.046 -2.042 0.006", "Ag -2.048 -2.04 0.005", "Ag -2.046 0.006 -2.042", "Ag -0.001 -2.04 -2.04", "Ag 0 0.031 4.063", "Ag 0.002 4.063 0.032", "Ag 4.107 0.001 0.003", "Ag -4.106 0.002 0", "Ag -0.003 -4.1 0.003", "Ag 0.001 0.004 -4.099"], "the atom and its nearest at the top, from its first site": ["Mg 0 1.026 1.026", "Ag 2.212 2.074 -0.022", "Ag -2.212 -0.021 2.074", "Ag 2.21 -0.026 2.077", "Ag -2.21 2.079 -0.024", "Ag 0.002 2.006 -1.944", "Ag -0.002 0.047 3.996", "Ag 0.001 3.998 0.045", "Ag -0.001 -1.946 2.007", "Ag -2.031 0.012 -2.002", "Ag 2.031 2.04 4.054", "Ag 2.033 0.011 -2", "Ag -2.033 -2 0.011", "Ag 2.033 4.053 2.041", "Ag -2.033 2.042 4.052", "Ag -2.031 4.054 2.042", "Ag 2.031 -2.002 0.011", "Ag 0 4.063 4.064", "Ag 0 -2.011 -2.012"]}, "run_times": ["r²SCAN relaxation of the perfect crystal (1 atoms): 7 s on 8 vCPUs (AMD EPYC).", "r²SCAN relaxations and nudged elastic band in the DFT code (63 atoms): 3,471 s on 16 vCPUs (Intel Xeon).", "r²SCAN single points along a jump, with their models in local orbitals, in the DFT code (63 atoms): 1,579 s on 16 vCPUs (AMD EPYC 9755).", "PBEsol stresses of the perfect crystal, for its volume, in the DFT code (1 atoms): 8 s on 8 vCPUs (AMD EPYC).", "PBEsol single points along a jump, with their models in local orbitals, in the DFT code (63 atoms): 1,050 s on 16 vCPUs (AMD EPYC 9755).", "RPBE stresses of the perfect crystal, for its volume, in the DFT code (1 atoms): 8 s on 8 vCPUs (AMD EPYC).", "RPBE single points along a jump, with their models in local orbitals, in the DFT code (63 atoms): 1,051 s on 16 vCPUs (AMD EPYC 9755).", "LAK stresses of the perfect crystal, for its volume, in the DFT code (1 atoms): 7 s on 8 vCPUs (AMD EPYC).", "LAK single points along a jump, with their models in local orbitals, in the DFT code (63 atoms): 1,593 s on 16 vCPUs (AMD EPYC 9755).", "r²SCAN residual resistivity in the DFT code (63 atoms): 161 s on 16 vCPUs (Intel Xeon 6975P-C)."]}